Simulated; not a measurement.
{"conductor": "CuAl2 (θ phase)", "boundary": "(101)[010] symmetric tilt boundary", "disorientation_deg": 77, "guest": "P in place of Al", "series": ["The resistance that guests add to the (101)[010] symmetric tilt boundary of CuAl2 (θ phase)", "The resistance that P adds to conductors' grain boundaries"], "method": "Landauer transmission at zero bias between two semi-infinite perfect crystals, from plane-wave PAW DFT in our DFT code, in r²SCAN, PBEsol and LAK (the meta-GGA of Lebeda, Aschebrock and Kümmel), all on one structure. The junction's potential comes from a slab of 81 atoms, with about 15 Å or more of each crystal, k-points that span 38 Å or more, a Gaussian smearing of 0.1 eV and no search for lower electronic states. Each crystal's potential comes from a bulk run of its own. The plane waves fade out smoothly around 450 eV in r²SCAN, 360 eV in PBEsol and 570 eV in LAK. The conductance per area, G, is averaged over the electrons' energies at 300 K, with the atoms at rest, and is summed over 1,492 inequivalent k-points in r²SCAN, which the program refined. With G₁ and G₂ the perfect crystals' ballistic conductances, the specific resistance is 1/G − (1/G₁ + 1/G₂)/2, a formula that takes the arriving electrons' directions to be randomised. 1 fΩ m² is 10⁻¹⁵ Ω m². Those sizes and methods are of the cell with 4.34 guests per nm². The clean boundary has the same cutoffs, in its own repeat.", "structure_found_by": "The clean boundary is flat, ordered and at 0 K. 2,770 trials on interatomic potentials, ranked by the learned potential PET-MAD, proposed its forms, at the crystal's own composition. r²SCAN relaxed the best in a periodic bicrystal, whose boundaries are about 13 Å apart, and this is the lowest that ended soundly, or the simplest that ties with it. It was then set between two perfect crystals at r²SCAN's lattice, which were held at the offset of that bicrystal's grains, and r²SCAN relaxed the 21 Å between them again, in a slab with about 7 Å or more of each. At 1.08 guests per nm², a learned potential proposed the guest's sites, r²SCAN relaxed 8 of them, and the lowest sound one was taken. Each denser cell starts from that site in a smaller repeat, with no new search, so it needn't be the lowest form at its coverage, and whether it would form wasn't calculated. Every cell was relaxed as a bicrystal with guests at one of its two boundaries, whose grains could part and slide, and then between perfect crystals as the clean one was. The guests are an ordered array, and not a random one. The dilute guest had no moment over 0.1 μB, so no cell has spin.", "tests": "On 15 ordered grain boundaries in 11 conductors, 25 Å of each crystal in the slab changed the resistance by at most 0.5%. Relaxing a region about 10 Å thicker around each of those boundaries changed its resistance by at most 2%. As a second code, SIESTA with TBtrans repeated 200 of our smaller ordered boundaries in PBEsol, on the same structures and by the same formula. Of those, 95 had a guest, and 183 were drawn at random. It gave no result on 2 more. Our DFT code's whole resistance differed from SIESTA's by a median 1.3%, and by at most 20%. In seven null tests, in which the guest was the host's own atom in a shaken supercell, the resistance came within 1.5% of the clean boundary's, and our margin for a real change is twice that. Without the refined run, what the guests add in the main method moved by a median 0.2% of the clean boundary's resistance, and by at most 3%, in 51 cells of 19 cases. A null test at copper's coherent twin was then 3.6% off, so without that run the margin is 7% at a boundary that reflects under a tenth.", "lab_check": "We found no usable measurement of what a known amount of an impurity adds to a boundary's resistance. On elemental metals' clean boundaries this method missed its lab check, as in earlier studies, since real polycrystals resisted up to several times as much.", "the_dilute_site": {"about": "In r²SCAN, PBEsol and RPBE, on r²SCAN's structures, scaled to each method's lattice, at a fixed length and at 0 K. A negative energy favours the boundary over the guest's lowest such site in the bulk. In 20 tests, twice the area moved such an energy by about 0.04 eV on average (3 to 6% of the mean size), and by 0.2 eV at most. The lab check above isn't of these energies.", "sort": "in place of Al", "distance_from_the_boundary's_plane_A": 3.1, "segregation_energy_eV": {"r²SCAN": -0.25, "PBEsol": -0.21, "RPBE": -0.19}}, "by_coverage": [{"guests_per_nm2": 1.08, "guests'_spacing_along_their_rows_and_between_those_A": [9.8, 9.5], "doubts": ["Some of these results are doubtful; see the notes after them."], "results": {"r²SCAN": {"specific_resistance_fOhm_m2": 0.775, "conductance_per_fOhm_m2": 0.556, "perfect_crystal's_ballistic_conductance_per_fOhm_m2": 0.977, "percent_of_channels_reflected": 43.1, "program's_estimate_of_the_k_sum's_error_in_the_conductance_percent": 0.7}, "PBEsol": {"specific_resistance_fOhm_m2": 0.728, "conductance_per_fOhm_m2": 0.5826, "perfect_crystal's_ballistic_conductance_per_fOhm_m2": 1.01, "percent_of_channels_reflected": 42.4, "program's_estimate_of_the_k_sum's_error_in_the_conductance_percent": 0.7}, "LAK": {"specific_resistance_fOhm_m2": 0.793, "conductance_per_fOhm_m2": 0.5444, "perfect_crystal's_ballistic_conductance_per_fOhm_m2": 0.958, "percent_of_channels_reflected": 43.2, "program's_estimate_of_the_k_sum's_error_in_the_conductance_percent": 0.8}}, "clean_boundary's_specific_resistance_fOhm_m2": {"r²SCAN": 0.669, "PBEsol": 0.637, "LAK": 0.677}, "added_resistance_fOhm_m2": {"r²SCAN": 0.107, "PBEsol": 0.09, "LAK": 0.116}, "added_as_percent_of_the_clean": {"r²SCAN": 16, "PBEsol": 14, "LAK": 17}, "agreement": "All 3 methods with a value have it raise the resistance, by 14% to 17%.", "in_r²SCAN": {"guest's_neighbours_within_1.25_times_its_shortest_bonds_A": {"Cu": [2.34, 2.38], "Al": [2.43, 2.44, 2.45, 2.66]}, "widening_over_the_clean_boundary_A": 0.02, "grains'_slide_from_the_start_A": 0.03, "largest_change_in_a_distance_under_3.5_A_from_the_start_A": 0.02, "guest's_Bader_charge_e": "left out, as the program doubted its basins"}, "notes_on_the_results": {"doubts": ["In r²SCAN and PBEsol and LAK this cell or the clean one lacks the second, refined self-consistent run, so their difference is less sure."]}}, {"guests_per_nm2": 4.34, "guests'_spacing_along_their_rows_and_between_those_A": [4.9, 4.7], "doubts": ["Some of these results are doubtful; see the notes after them."], "results": {"r²SCAN": {"specific_resistance_fOhm_m2": 1.16, "conductance_per_fOhm_m2": 0.4574, "perfect_crystal's_ballistic_conductance_per_fOhm_m2": 0.978, "percent_of_channels_reflected": 53.2, "program's_estimate_of_the_k_sum's_error_in_the_conductance_percent": 0.7}, "PBEsol": {"specific_resistance_fOhm_m2": 1.06, "conductance_per_fOhm_m2": 0.4872, "perfect_crystal's_ballistic_conductance_per_fOhm_m2": 1.01, "percent_of_channels_reflected": 51.9, "program's_estimate_of_the_k_sum's_error_in_the_conductance_percent": 0.7}, "LAK": {"specific_resistance_fOhm_m2": 1.2, "conductance_per_fOhm_m2": 0.4453, "perfect_crystal's_ballistic_conductance_per_fOhm_m2": 0.958, "percent_of_channels_reflected": 53.5, "program's_estimate_of_the_k_sum's_error_in_the_conductance_percent": 0.7}}, "clean_boundary's_specific_resistance_fOhm_m2": {"r²SCAN": 0.669, "PBEsol": 0.637, "LAK": 0.677}, "added_resistance_fOhm_m2": {"r²SCAN": 0.495, "PBEsol": 0.427, "LAK": 0.525}, "added_as_percent_of_the_clean": {"r²SCAN": 74, "PBEsol": 67, "LAK": 78}, "agreement": "All 3 methods with a value have it raise the resistance, by 67% to 78%.", "in_r²SCAN": {"guest's_neighbours_within_1.25_times_its_shortest_bonds_A": {"Cu": [2.31, 2.41], "Al": [2.38, 2.46, 2.47, 2.57]}, "widening_over_the_clean_boundary_A": 0.05, "grains'_slide_from_the_start_A": 0.14, "largest_change_in_a_distance_under_3.5_A_from_the_start_A": 0.2, "guest's_Bader_charge_e": -1.89}, "notes_on_the_results": {"doubts": ["In r²SCAN and PBEsol and LAK this cell or the clean one lacks the second, refined self-consistent run, so their difference is less sure."]}}], "the_boundary": {"about": "In r²SCAN, for the clean boundary in the periodic bicrystal. A bond joins unlike atoms within 3.2 Å. An atom is disturbed if its neighbours lie, as a root mean square, over a tenth of the shortest bond from their places in either grain. So small an energy is sensitive to the k-points. ", "lattice_constants_A": [6.001, 6.001, 4.8], "energy_J_m2": 0.232, "excess_volume_A3_per_A2": 0.16, "repeat's_area_A2": 23.1, "the_boundary's_plane_is": "a mirror", "disturbed_atoms_per_nm2": 13.0, "net_bonds_missing_per_nm2": 0.0, "shortest_distances_A": {"bicrystal": {"Al–Al": 2.66, "Al–Cu": 2.4, "Cu–Cu": 2.41}, "bulk": {"Al–Al": 2.7, "Al–Cu": 2.56, "Cu–Cu": 2.4}}}, "structure_at_4.34_guests_per_nm2": {"guest's_place_among_the_atoms_between_counted_from_0": 12, "repeat_in_the_plane_A": [[3.0007, 3.8423, 0.0], [-3.0007, 3.8423, 0.0]], "lower_crystal": {"fills_the_heights_below_A": 2.886, "vectors_A": [[3.0007, 3.8423, 0.0], [-3.0007, 3.8423, 0.0], [0.0, 2.9978, 3.7484]], "atoms_A": [["Cu", 2.976, 5.38, 3.823], ["Cu", 2.976, 6.879, 5.697], ["Al", 6.932, 3.884, 3.483], ["Al", 2.02, 4.533, 6.038], ["Al", 3.931, 3.034, 4.163], ["Al", 5.021, 5.383, 5.357]]}, "atoms_between_A": [["Al", 0.932, 3.871, 3.459], ["Cu", -0.026, 1.525, 3.823], ["Al", -2.057, 3.039, 4.152], ["Al", -0.951, 5.367, 5.308], ["Cu", -0.035, 3.026, 5.678], ["Al", 2.009, 4.508, 6.028], ["Al", -2.102, 3.008, 7.26], ["Cu", -0.054, 4.5, 7.579], ["Al", 0.942, 2.123, 7.756], ["Al", 1.895, 4.449, 9.085], ["Cu", -0.071, 6.028, 9.555], ["Al", -0.996, 3.694, 9.827], ["P", 0.62, 1.986, 10.194], ["Cu", 0.068, 0.088, 11.384], ["Al", 0.831, 5.359, 11.851], ["Al", 1.741, 2.999, 13.187], ["Al", -1.182, 3.819, 13.355], ["Cu", -0.197, 1.532, 13.412], ["Al", 0.786, 5.269, 14.914], ["Cu", 2.899, 3.797, 15.263], ["Al", 0.822, 2.278, 15.661], ["Al", -1.065, 3.783, 16.811], ["Cu", -0.101, 6.134, 17.139], ["Al", 1.939, 4.636, 17.487], ["Al", 0.851, 2.286, 18.679], ["Cu", -0.104, 4.638, 19.016], ["Al", -2.146, 3.137, 19.365], ["Al", 1.94, 4.634, 20.549], ["Cu", -0.103, 3.139, 20.891], ["Al", -1.066, 5.486, 21.222], ["Al", -2.156, 3.143, 22.409], ["Cu", -0.112, 1.641, 22.764], ["Al", 0.846, 3.985, 23.103]], "upper_crystal": {"fills_the_heights_above_A": 23.692, "vectors_A": [[-3.0007, -3.8423, 0.0], [3.0007, -3.8423, 0.0], [0.0, -2.9978, 3.7484]], "atoms_A": [["Cu", -3.117, 2.295, 17.132], ["Cu", -3.117, 0.796, 19.006], ["Al", -7.073, 3.791, 16.792], ["Al", -2.161, 3.143, 19.347], ["Al", -4.072, 4.642, 17.472], ["Al", -5.162, 2.292, 18.666]]}}, "run_times": ["r²SCAN relaxation between two leads, in our DFT code (57 atoms): 10 s on one H200.", "r²SCAN relaxation of a bicrystal and its third vector, in our DFT code (168 atoms): 63 s on 32 vCPUs (AMD EPYC).", "r²SCAN relaxation of a bicrystal and its third vector, in our DFT code (168 atoms): 11 s on one H200.", "r²SCAN relaxation between two leads, in our DFT code, 2 runs (57 to 228 atoms): 34 to 138 s each on 32 vCPUs (AMD EPYC).", "r²SCAN transmission in our DFT code (324 atoms): 366 s on one H100.", "PBEsol transmission in our DFT code (324 atoms): 306 s on one H100.", "LAK transmission in our DFT code (324 atoms): 596 s on one H100.", "r²SCAN transmission in our DFT code, 2 runs (81 atoms): 550 to 820 s each on 32 vCPUs (AMD EPYC, Intel Xeon).", "PBEsol transmission in our DFT code, 2 runs (81 atoms): 391 to 2,052 s each on 32 vCPUs (AMD EPYC, Intel Xeon).", "LAK transmission in our DFT code, 2 runs (81 atoms): 892 to 1,171 s each on 32 vCPUs (AMD EPYC, Intel Xeon).", "r²SCAN relaxation of a bicrystal and its third vector, in our DFT code, 2 runs (42 atoms): 17 to 27 s each on 16 vCPUs (AMD EPYC)."]}